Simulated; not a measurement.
{"formula": "CrTiTaO6", "space_group": "P4_2nm", "property": "magnetic ordering temperature, exchange couplings and magnons", "method": {"name": "r²SCAN+U (U = 1 eV on Cr and 1.4 eV on Ti) fit to collinear orders' energies, with a classical Monte Carlo", "program": "The DFT code and UppASD 6.0.2", "known_error": "On oxides and fluorides with a U it was mostly too low, and came within a quarter of the measured ordering temperature for 7 of 9 in our first test but only 1 of 11 in a second, where it gave 0.1 to 2 times the measured one, and it was far too high for a ferromagnetic iodide."}, "notes": ["These values belong to the calculated collinear order, which may well not be the real one, and another order would have others.", "The couplings are from the energies of collinear orders, with the relaxed crystal held. 14 runs were made, in cells of up to 36 atoms. The k-meshes have 24 to 75 points.", "The model leaves out anisotropy, which can hold a collinear order against a small gain.", "The Curie–Weiss temperature is much rougher than an ordering temperature, and can have the wrong sign where couplings compete.", "A coupling's neighbours are the number of such pairs that an atom of its first site has, on average.", "With the same couplings, quantum spins S would have mean-field and Curie–Weiss temperatures (S + 1)/S times as large as these classical ones.", "With a U the couplings and magnons may still be too strong. Classical spins order too low, which can hide that in the temperature.", "The values leave out spin–orbit coupling.", "The remaining notes are on the crystal's structure and ground state.", "In our tests on oxides, the gap in r²SCAN with a U missed measured ones by 0.5 eV on average, and was about as often too wide as too narrow.", "r²SCAN+U can choose the wrong magnetic order, or give one to a crystal that really has none."], "caution": "Some of these results are doubtful; see the notes after them.", "values": {"neel_temperature_K": null, "mean_field_temperature_K": null, "curie_weiss_temperature_K": -16, "model_keeps_the_order": false, "magnon_bandwidth_meV": null, "mean_spins_with_what_they_induce_μB": {"Cr": 3.0}, "chief_couplings": [{"pair": "Cr–Cr", "distance_Å": 4.63, "neighbours": 4, "spins": "half opposed", "J_meV": 0.26}, {"pair": "Cr–Cr", "distance_Å": 5.57, "neighbours": 8, "spins": "half opposed", "J_meV": -0.27}, {"pair": "Cr–Cr", "distance_Å": 6.55, "neighbours": 2, "spins": "opposed", "J_meV": -1.43}, {"pair": "Cr–Cr", "distance_Å": 9.01, "neighbours": 2, "spins": "parallel", "J_meV": -0.01}]}, "structure": {"cell": {"a": 4.631, "c": 9.005}, "sites": [["Cr", "2a", 0, 0, 0], ["Ti", "2a", 0, 0, 0.3313], ["Ta", "2a", 0, 0, 0.667], ["O", "4c", 0.1951, 0.1951, 0.4992], ["O", "4c", 0.1949, 0.1949, 0.1687], ["O", "4c", 0.1985, 0.1985, 0.8316]], "relaxed_in": "r²SCAN+U (U = 1 eV on Cr and 1.4 eV on Ti)", "starting_structure": "a calculated one from the Materials Project"}, "ground_state": {"method": "r²SCAN+U", "program": "dft", "energy_above_hull_meV_per_atom": 0, "magnetic_order": "antiferromagnetic"}, "notes_on_the_results": {"notes": ["They are fitted to E = −Σ J e·e over pairs of unit vectors, so a positive J favours parallel spins. There are 5 couplings, out to 9.0 Å, which take in those of longer bonds. The fit has no separate term for 3 bonds within that reach. The fit misses the energies by 0.00 meV per spin, where those energies span 3.5 meV per spin.", "All of one atom's couplings add up to: Cr +2.82 meV. In such a sum each counts as positive where it favours this order. In the model, parallel spins lie 3.4 meV per spin above this order, with the structure held.", "Cooled in UppASD, the model ends in a spiral or canted state, 0.12 meV per spin below this order. That gain is 8.0% of the cooled state's energy. In that state the Cr–Cr pairs at 5.57 Å that are parallel in this order have a mean cosine of −0.20, and the Cr–Cr pairs at 5.57 Å that are opposed in this order have a mean cosine of −0.17.", "In a classical Monte Carlo (UppASD) the cooled state orders at 2.6 K, against 12 K in mean field. Since that state isn't the collinear order that was calculated, neither of its temperatures is given as a value."]}, "run_times": {"this_property": ["r²SCAN+U single point, 5 runs (36 atoms, spin-polarised): from 20 s (24 k-points) to 33 s (32 k-points) on 16 vCPUs (AMD EPYC), summing to 2.2 min.", "r²SCAN+U single point, 9 runs (spin-polarised): from 23 s (18 atoms, 75 k-points) to 59 s (36 atoms, 32 k-points) on 4 vCPUs (AMD EPYC), summing to 6.1 min.", "UppASD, classical Heisenberg Monte Carlo temperature scan with the model's ground state (4 spins and 32 couplings per cell, supercells of some thousands of spins): 31 s on 16 vCPUs (Intel Xeon).", "Together these used 68 vCPU-minutes."]}}